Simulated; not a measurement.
{"material": "monolayer SnS on IrTe₂", "family": "contacts to monolayer semiconductors", "design": {"channel": "SnS", "contact": "IrTe2", "face": null}, "system": "monolayer SnS on IrTe₂", "channel": "SnS", "contact": "IrTe₂", "contact_structure": "1T", "contact_face": "(0001)", "method": "One unstrained sheet on a slab of the contact, relaxed in r²SCAN+rVV10 by our DFT code, with 0.1 eV of Gaussian smearing, from a structure that the learned potential PET-MAD had chosen and relaxed. The Fermi level and the electrostatic potential are from r²SCAN+rVV10 single points in our DFT code. The work of separation is from r²SCAN+rVV10 single points on the whole and its two parts, in our DFT code. The free sheet's HSE06 band edges, from our DFT code, with corrections for spin–orbit coupling and the k-mesh from r²SCAN+rVV10 in VASP 6.6.1 (our patched build), are placed by the electrostatic potential at the sheet's innermost atoms. The values are the cells' weighted mean. The contact's top face has distorted and its underside hasn't, so the change in the vacuum level is counted from that top face, with the sheet removed and the contact's atoms left in place. That face's work function is from a single point on each bare slab, in r²SCAN+rVV10 in our DFT code, and wasn't checked against experiment.", "check_against_measurements": {"summary": "Against published spectra of 18 monolayers on clean conductors (such as those of Bruix et al.), hole barriers were 0.20 eV off (root mean square, and 0.64 at worst), and the change from one channel to another 0.13 eV off, while three monolayer transistors' electron barriers (Xing et al. and Liu et al.) were 0.16 to 0.63 eV under the calculated ones. The change from one contact to another is much less sure: in those spectra it was 0.23 eV off, no better than predicting no change (0.20), and in devices, mostly of thicker flakes that were calculated as one sheet, it was 0.34 eV off against 0.42, a gain that rests on one laboratory's series, with only 5 of 14 large calculated changes measured at half their size or more. One more measured contact gave no result, as its relaxation didn't settle. A later comparison, with one spectrum each of MoSSe, WSSe, PtTe₂, phosphorene, arsenene and PbI₂ (such as that of Sakano et al.), was worse: their hole barriers were 0.38 eV off (0.73 for phosphorene), and a change of channel 0.41 eV, against 0.73 for predicting none. Beyond those, only the dichalcogenides of Mo and W, PtSe₂, InSe and GaSe were compared. The other properties, the metallic compounds and most of the other contacts weren't.", "properties": {"electron barrier": {"bar": "missed, with an error of 0.23 eV in a change of contact in spectra, against 0.20 for predicting no change, though it met the bar in devices and, over all the spectra, for a change of channel", "least_change_taken_as_resolved": "0.45 eV"}, "hole barrier": {"bar": "missed, with an error of 0.23 eV in a change of contact in spectra, against 0.20 for predicting no change, though it met the bar in devices and, over all the spectra, for a change of channel", "least_change_taken_as_resolved": "0.45 eV"}}, "failed": {"a barrier's change between two contacts, against spectra": "an error in a change of 0.23 eV, against a bar of 0.40 and 0.20 for predicting no change, though it beat that against devices"}}, "limits": "This is an ideal, clean and static contact to an undoped sheet, unlike a metal that is evaporated straight onto one. The free sheet's edges are moved rigidly, which leaves out the contact's screening of the gap and the mixing of their states. Barriers read from transistors can be far lower. Only pure Fe, Co and Ni have spin, and no charge density wave is looked for, though a contact's free top layer can relax into one. The sheet can shift one thin slab's work function by up to about 0.3 eV.", "definitions": "The electron barrier is the sheet's conduction edge less the Fermi level, and the hole barrier the Fermi level less its valence edge. The spacing is between the two facing planes of atoms. Each element of the sheet's lower face counts as a plane of its own, and the spacing is to the mean height of whichever lies lower. The work of separation parts the two without letting either relax.", "free_sheet": {"structure": "puckered", "lattice_A": [3.959, 4.351], "ionisation_energy_eV": 5.134, "electron_affinity_eV": 2.996}, "values": {"electron_barrier_eV": 1.401, "hole_barrier_eV": 0.737, "work_function_of_slab_underside_eV": 5.14, "work_function_of_bare_top_face_eV": 4.972, "vacuum_level_change_on_adding_sheet_eV": -0.499, "rigid_work_of_separation_J_per_m2": 0.408, "spacing_between_outer_planes_A": 3.155}, "cells": [{"contact_thickness": "2 layers", "contact_strains": [0.0311, -0.0346], "area_A2": 120.58, "weight": 1, "values": {"electron_barrier_eV": 1.401, "hole_barrier_eV": 0.737, "work_function_of_slab_underside_eV": 5.14, "work_function_of_bare_top_face_eV": 4.972, "vacuum_level_change_on_adding_sheet_eV": -0.499, "rigid_work_of_separation_J_per_m2": 0.408, "spacing_between_outer_planes_A": 3.155}, "largest_force_eV_per_A": 0.021, "structure_from_learned_potential": {"cell_A": [[3.959, 0.0, 0.0], [0.0, 30.454, 0.0], [0.0, 0.0, 28.377]], "symbols": ["Sn", "Sn", "S", "S", "Sn", "Sn", "S", "S", "Sn", "Sn", "S", "S", "Sn", "Sn", "S", "S", "Sn", "Sn", "S", "S", "Sn", "Sn", "S", "S", "Sn", "Sn", "S", "S", "Te", "Te", "Te", "Te", "Te", "Te", "Te", "Te", "Te", "Ir", "Ir", "Ir", "Ir", "Ir", "Ir", "Ir", "Ir", "Ir", "Te", "Te", "Te", "Te", "Te", "Te", "Te", "Te", "Te", "Te", "Te", "Te", "Te", "Te", "Te", "Te", "Te", "Te", "Ir", "Ir", "Ir", "Ir", "Ir", "Ir", "Ir", "Ir", "Ir", "Te", "Te", "Te", "Te", "Te", "Te", "Te", "Te", "Te"], "positions_A": [[2.663, 22.733, 18.3], [4.621, 24.952, 21.234], [2.646, 23.199, 20.853], [4.617, 25.411, 18.682], [2.636, 27.169, 18.438], [4.599, 29.31, 21.335], [2.623, 27.556, 21.029], [4.598, 29.652, 18.754], [2.62, 31.42, 18.337], [4.569, 33.643, 21.269], [2.603, 31.89, 20.886], [4.56, 34.042, 18.722], [2.584, 35.811, 18.378], [4.63, 38.019, 21.24], [2.642, 36.248, 20.931], [4.661, 38.386, 18.672], [2.685, 40.166, 18.333], [4.63, 42.32, 21.286], [2.652, 40.569, 20.91], [4.631, 42.739, 18.729], [2.657, 44.498, 18.42], [4.623, 46.646, 21.377], [2.65, 44.904, 21.028], [4.618, 47.008, 18.809], [2.639, 48.743, 18.363], [4.633, 51.045, 21.237], [2.65, 49.287, 20.89], [4.642, 51.432, 18.687], [2.324, 27.166, 15.209], [0.408, 23.65, 15.193], [3.058, 20.464, 15.439], [1.158, 17.186, 15.222], [3.267, 13.673, 15.216], [1.397, 10.185, 15.225], [3.473, 6.71, 15.19], [2.213, 3.477, 15.432], [0.277, 0.232, 15.228], [0.349, 25.964, 13.892], [2.376, 22.418, 13.808], [1.127, 19.569, 13.955], [3.15, 15.997, 13.901], [1.306, 12.485, 13.878], [3.387, 9.006, 13.867], [1.501, 5.456, 13.837], [4.221, 2.602, 13.941], [2.273, 29.496, 13.914], [2.343, 24.819, 12.542], [0.434, 21.546, 12.323], [3.092, 18.299, 12.592], [1.189, 14.803, 12.545], [3.304, 11.323, 12.523], [1.425, 7.847, 12.535], [3.515, 4.593, 12.339], [2.238, 1.326, 12.581], [0.305, 28.293, 12.556], [2.2, 27.071, 9.78], [0.44, 23.687, 9.78], [2.64, 20.303, 9.78], [0.88, 16.919, 9.78], [3.08, 13.535, 9.78], [1.32, 10.152, 9.78], [3.519, 6.768, 9.78], [1.76, 3.384, 9.78], [0.0, 0.0, 9.78], [0.293, 25.943, 8.426], [2.493, 22.559, 8.426], [0.733, 19.175, 8.426], [2.933, 15.791, 8.426], [1.173, 12.407, 8.426], [3.373, 9.024, 8.426], [1.613, 5.64, 8.426], [3.813, 2.256, 8.426], [2.053, 29.326, 8.426], [2.346, 24.815, 7.0], [0.587, 21.431, 7.0], [2.786, 18.047, 7.0], [1.026, 14.663, 7.0], [3.226, 11.279, 7.0], [1.466, 7.896, 7.0], [3.666, 4.512, 7.0], [1.906, 1.128, 7.0], [0.147, 28.198, 7.0]]}, "structure_after_dft": {"cell_A": [[3.959, 0.0, 0.0], [0.0, 30.454, 0.0], [0.0, 0.0, 28.377]], "symbols": ["Sn", "Sn", "S", "S", "Sn", "Sn", "S", "S", "Sn", "Sn", "S", "S", "Sn", "Sn", "S", "S", "Sn", "Sn", "S", "S", "Sn", "Sn", "S", "S", "Sn", "Sn", "S", "S", "Te", "Te", "Te", "Te", "Te", "Te", "Te", "Te", "Te", "Ir", "Ir", "Ir", "Ir", "Ir", "Ir", "Ir", "Ir", "Ir", "Te", "Te", "Te", "Te", "Te", "Te", "Te", "Te", "Te", "Te", "Te", "Te", "Te", "Te", "Te", "Te", "Te", "Te", "Ir", "Ir", "Ir", "Ir", "Ir", "Ir", "Ir", "Ir", "Ir", "Te", "Te", "Te", "Te", "Te", "Te", "Te", "Te", "Te"], "positions_A": [[2.603, 22.634, 18.237], [4.584, 24.932, 21.211], [2.606, 23.212, 20.772], [4.57, 25.501, 18.671], [2.589, 27.231, 18.433], [4.558, 29.294, 21.419], [2.581, 27.552, 21.005], [4.556, 29.65, 18.862], [2.574, 31.427, 18.39], [4.545, 33.601, 21.332], [2.575, 31.844, 20.948], [4.536, 33.959, 18.78], [2.557, 35.747, 18.405], [4.623, 37.966, 21.295], [2.632, 36.205, 20.968], [4.668, 38.373, 18.729], [2.704, 40.127, 18.348], [4.618, 42.306, 21.324], [2.638, 40.572, 20.901], [4.602, 42.782, 18.779], [2.617, 44.536, 18.445], [4.596, 46.628, 21.468], [2.622, 44.901, 21.042], [4.586, 47.032, 18.924], [2.61, 48.753, 18.434], [4.592, 51.041, 21.298], [2.614, 49.291, 20.967], [4.593, 51.361, 18.734], [2.404, 27.069, 15.17], [0.493, 23.528, 15.194], [3.123, 20.348, 15.404], [1.213, 17.071, 15.192], [3.328, 13.586, 15.163], [1.456, 10.098, 15.148], [3.553, 6.613, 15.172], [2.284, 3.39, 15.403], [0.368, 0.136, 15.223], [0.428, 25.859, 13.913], [2.454, 22.318, 13.787], [1.188, 19.45, 13.908], [3.197, 15.901, 13.871], [1.362, 12.414, 13.859], [3.449, 8.909, 13.828], [1.576, 5.36, 13.8], [4.296, 2.501, 13.917], [2.354, 29.41, 13.917], [2.42, 24.71, 12.547], [0.511, 21.453, 12.311], [3.151, 18.198, 12.552], [1.226, 14.717, 12.504], [3.358, 11.216, 12.487], [1.482, 7.734, 12.503], [3.593, 4.493, 12.32], [2.31, 1.226, 12.565], [0.387, 28.19, 12.565], [2.2, 27.071, 9.759], [0.44, 23.687, 9.759], [2.64, 20.303, 9.759], [0.88, 16.919, 9.759], [3.08, 13.535, 9.759], [1.32, 10.152, 9.759], [3.519, 6.768, 9.759], [1.76, 3.384, 9.759], [0.0, 0.0, 9.759], [0.293, 25.943, 8.408], [2.493, 22.559, 8.408], [0.733, 19.175, 8.408], [2.933, 15.791, 8.408], [1.173, 12.407, 8.408], [3.373, 9.024, 8.408], [1.613, 5.64, 8.408], [3.813, 2.256, 8.408], [2.053, 29.326, 8.408], [2.346, 24.815, 6.99], [0.587, 21.431, 6.99], [2.786, 18.047, 6.99], [1.026, 14.663, 6.99], [3.226, 11.279, 6.99], [1.466, 7.896, 6.99], [3.666, 4.512, 6.99], [1.906, 1.128, 6.99], [0.147, 28.198, 6.99]]}}], "notes_on_the_results": {"notes": ["the contact's top layer has distorted, by up to 0.38 Å, as in a charge density wave that fits this cell or by the sheet's pull, while the slab's bottom was held flat, so the barriers include any change that this makes in the contact"]}, "run_times": ["starting structure from the learned potential PET-MAD (82 atoms): 81 s on 16 vCPUs (AMD EPYC).", "r²SCAN+rVV10 relaxation in our DFT code (82 atoms): 4,290 s on 16 vCPUs (Intel Xeon).", "r²SCAN+rVV10 single point in our DFT code (82 atoms): 143 s on 60 vCPUs (AMD EPYC).", "r²SCAN+rVV10 single points on the whole and its two parts in our DFT code (82 atoms): 806 s on 16 vCPUs (AMD EPYC).", "single point in r²SCAN+rVV10, in our DFT code (54 atoms): 123 s on 16 vCPUs (AMD EPYC)."]}